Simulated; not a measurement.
{"material": "amorphous SiO₂/largely crystalline HfO₂ with an oxide layer of 50% Ag and 50% Sr, at 10.9×10¹⁴ cations/cm²", "family": "thinner and thicker dipole layers between amorphous silica and largely crystalline hafnia", "design": {"dopant": "Ag", "codopant": "Sr", "share": 50, "cations": 12}, "added_cations_1e14_per_cm2": {"Ag": 5.44, "Sr": 5.44}, "method": "Learned potentials made this structure. NEP89 quenched the two films, and PET-MAD relaxed them, and then, with every mass set to 25 u, melted the middle of the stack at 5000 K, held it at 3200 K for 4.5 ps, cooled it to 1400 K in 9 ps and then to 100 K, and relaxed it. r²SCAN at 500 eV (PAW, Γ point, dipole correction) then relaxed it for up to 12 steps, towards 0.12 eV/Å. Atoms tagged 0 stayed where the potentials put them, and those tagged 2 moved as one body. The undoped stacks' and crystalline oxides' values were calculated beforehand in the DFT code, with the same PAW files. A threshold shift is the vacuum step of a blank, which is the same stack with a layer of HfO₂, less this stack's. The blank's layer has as many cations as this one. What HSE06 adds to the blank is taken from a blank with eight. No cell was tested for whether bonds still join the silica to the hafnia.", "check_against_measurements": "At this dose the method failed its check. With La, Al and Y, mean shifts from the blank were 0.37 V off, where predicting no shift gives 0.29, though the three came out in the measured order. From the stack with no layer, which wasn't the check's zero, they were 0.20 V off. The measured values were interpolated or scaled from other doses, and the other elements and quantities are unchecked at this one. No measured shift was compared for Ag. Measured with Sr alone, in other stacks: the most negative of five caps of unknown dose (Kirsch et al., Applied Physics Letters, 2008), whose shifts were 0.25 to 0.6 V in size (Sivasubramani et al., VLSI Symposium 2007).", "limits": "There is no silicon channel, gate metal or fixed charge, and the layer was put at the interface by hand. The potentials have no explicit long-range electrostatics. PET-MAD's energies favour large dipoles more than r²SCAN's do, so it probably exaggerates differences between layers. The slab's free faces can set its gap. The melt's height is fixed by an assumed volume for each oxide, which the added thickness mostly repeats.", "note": "This is one small glass. Its step scatters from glass to glass by 0.6 to 1.2 V, depending on the layer, so only the mean of many is a prediction. A state's shares are as the DFT code divides it among the atoms, and another division would give other shares.", "zero_of_the_shifts": "The blank only adds HfO₂ to HfO₂, which should shift nothing, yet its vacuum step lies 0.41 ± 0.05 V from that of the stack with no layer, for an unknown cause. So the zero of these shifts is unsure by about that much, and those from the blank were mostly more negative than the measured ones.", "threshold_shift_of_all_cells_V": {"mean": -1.502, "standard_error": 0.084, "cells": 121, "mean_from_the_stack_with_no_layer": -1.075}, "r2SCAN": {"vacuum_step_hafnia_less_silica_eV": 1.595, "slab_gap_eV": 2.145, "highest_filled_state_shares": {"O": 0.93, "Si": 0.0, "Hf": 0.04, "Ag": 0.0, "Sr": 0.03}, "lowest_empty_state_shares": {"O": 0.54, "Si": 0.11, "Hf": 0.01, "Ag": 0.31, "Sr": 0.03}, "threshold_shift_V": -2.949, "largest_force_left_eV_per_angstrom": 0.328, "dopants": {"Ag": {"effective_coordination_number": 3.15, "oxygen_bond_angstrom": 2.238, "share_of_its_oxygens_on_Si": 0.88, "share_of_its_oxygens_on_Hf": 0.12}, "Sr": {"effective_coordination_number": 4.69, "oxygen_bond_angstrom": 2.49, "share_of_its_oxygens_on_Si": 0.52, "share_of_its_oxygens_on_Hf": 0.57}}, "Si_O_Si_bridges": 42, "oxygens_on_one_Si": 12, "O_O_bonds": 0}, "structure_from_the_learned_potentials": {"cell_angstrom": [10.5, 10.5, 30.0], "elements": "O O O O Si Si O Si Si Si Si O O Si O O O O Si O O O Si O O O Si Si O Si Si Si Si O O O O Si O O O Si O Si O O O O Si O O O O O O Si Si O Si O O O O O Si O O O O Si O O Hf O O O O O O O O O O O O O O Hf O Hf O Hf O O Hf O O O O O Hf Hf O Hf O O O O O Hf O Hf Hf Hf O Hf O Hf O Hf O O O O O O Hf Hf Hf O Hf O O O Hf Hf Hf O O O O Hf Hf O O Ag O O O Sr O O Sr O Sr Ag Ag Sr Ag Sr Sr O Ag O Ag", "tags": "111001101011111101001001001001000101011101111011100000110100111010100101112111121122211222112212121121212222222112221212121211122212112121121112111111111111111111111", "positions_angstrom": [[1.533, 2.76, 9.929], [1.879, 4.293, 14.451], [1.404, 4.788, 11.571], [1.158, 9.436, 7.418], [10.282, 9.322, 8.224], [7.533, 4.785, 11.618], [3.015, 2.443, 12.11], [3.871, 9.848, 6.732], [2.505, 4.378, 16.058], [7.702, 5.45, 6.684], [3.821, 0.152, 9.648], [4.342, 7.026, 11.026], [1.369, 0.705, 14.433], [9.513, 6.582, 12.947], [3.635, 8.718, 13.019], [9.263, 0.753, 13.943], [6.388, 6.367, 6.485], [0.347, 9.613, 12.528], [8.786, 3.986, 9.077], [4.925, 8.612, 6.562], [10.228, 4.584, 9.476], [4.45, 1.598, 9.054], [5.206, 7.167, 7.245], [9.781, 7.507, 11.607], [5.641, 7.363, 8.81], [8.546, 9.056, 5.644], [5.01, 8.893, 13.95], [4.771, 2.083, 7.541], [7.656, 3.997, 5.95], [1.253, 4.348, 9.999], [1.164, 9.407, 5.806], [3.706, 4.853, 8.141], [9.131, 0.048, 6.047], [4.806, 4.938, 9.391], [3.899, 6.18, 7.205], [7.915, 3.667, 10.422], [9.299, 10.493, 7.677], [0.26, 0.549, 13.327], [6.388, 1.189, 11.95], [6.155, 9.176, 12.795], [9.624, 7.906, 7.764], [0.424, 8.623, 11.275], [3.005, 6.186, 13.012], [6.312, 10.169, 11.473], [4.92, 9.955, 10.564], [0.422, 7.996, 5.398], [2.461, 0.438, 10.475], [6.806, 6.018, 10.769], [5.391, 6.351, 10.055], [3.931, 3.467, 7.309], [6.352, 2.299, 7.408], [4.395, 0.877, 6.498], [0.125, 0.099, 5.341], [2.744, 9.601, 5.548], [4.775, 10.198, 14.904], [1.884, 1.798, 11.202], [9.46, 7.758, 6.128], [0.461, 6.23, 13.593], [7.792, 2.586, 6.755], [8.871, 6.288, 5.908], [6.496, 4.256, 12.667], [0.057, 9.284, 9.818], [8.925, 5.223, 12.268], [8.246, 1.367, 5.765], [3.202, 7.498, 12.081], [8.867, 2.793, 7.966], [0.475, 1.568, 12.005], [2.251, 5.004, 8.839], [7.91, 5.144, 8.289], [1.698, 5.249, 13.162], [3.472, 9.816, 8.32], [1.881, 7.905, 11.218], [1.943, 2.538, 19.383], [5.883, 7.946, 18.87], [1.492, 9.463, 24.656], [8.54, 0.624, 18.983], [1.928, 5.718, 16.865], [8.466, 2.44, 20.933], [5.709, 5.997, 20.517], [6.734, 5.965, 24.659], [3.178, 9.482, 20.873], [3.295, 4.192, 19.045], [1.806, 7.713, 22.84], [9.55, 9.468, 24.607], [9.546, 5.972, 24.614], [0.745, 4.202, 19.021], [1.33, 9.396, 17.1], [5.587, 0.715, 24.228], [4.337, 4.222, 22.646], [8.179, 5.969, 23.137], [5.739, 9.477, 20.886], [4.57, 7.756, 20.489], [4.337, 0.716, 22.641], [7.062, 4.217, 22.843], [7.189, 5.894, 19.008], [7.061, 0.717, 22.843], [3.194, 5.985, 20.967], [4.293, 5.975, 24.604], [8.463, 5.978, 20.963], [0.494, 5.946, 20.811], [5.591, 4.217, 24.231], [4.592, 0.707, 20.493], [7.061, 7.717, 22.846], [4.686, 4.2, 20.511], [1.81, 0.715, 22.839], [9.589, 0.717, 22.653], [9.548, 2.467, 24.608], [6.736, 9.467, 24.659], [1.807, 4.219, 22.834], [2.925, 9.465, 23.123], [4.294, 9.468, 24.596], [9.855, 0.738, 20.511], [1.857, 9.45, 19.112], [0.344, 0.715, 24.234], [9.588, 4.219, 22.654], [5.586, 7.716, 24.232], [0.438, 9.442, 20.563], [0.345, 4.216, 24.235], [8.47, 7.747, 18.95], [0.342, 7.714, 24.238], [3.197, 7.681, 18.944], [1.491, 5.962, 24.657], [8.446, 9.442, 21.017], [1.491, 2.469, 24.65], [5.953, 4.074, 18.877], [3.201, 2.453, 20.995], [7.26, 2.44, 19.126], [2.927, 5.967, 23.126], [8.177, 9.467, 23.135], [4.294, 2.468, 24.595], [9.808, 4.224, 20.537], [6.735, 2.466, 24.655], [5.989, 0.628, 18.929], [3.276, 0.849, 18.9], [8.179, 2.466, 23.134], [9.794, 7.645, 20.503], [2.926, 2.468, 23.121], [5.74, 2.416, 20.69], [0.49, 2.472, 20.83], [9.589, 7.714, 22.653], [0.689, 7.54, 18.907], [1.918, 5.887, 19.332], [7.157, 9.472, 19.428], [4.336, 7.715, 22.643], [2.121, 2.952, 16.806], [3.676, 1.18, 13.743], [4.125, 4.529, 15.925], [5.32, 7.574, 14.777], [0.768, 0.864, 18.926], [4.676, 2.42, 17.157], [7.105, 2.383, 17.072], [8.498, 4.229, 18.996], [4.52, 6.909, 16.994], [8.572, 7.087, 14.127], [0.032, 7.32, 16.631], [7.989, 1.561, 15.46], [3.004, 9.767, 15.97], [5.123, 2.935, 11.249], [8.288, 9.269, 13.956], [0.375, 1.201, 16.564], [6.51, 5.476, 14.87], [7.615, 9.777, 10.645], [8.054, 7.874, 9.691], [6.847, 6.042, 17.112], [8.701, 1.255, 11.226]]}, "structure_after_r2SCAN": {"cell_angstrom": [10.5, 10.5, 30.0], "elements": "O O O O Si Si O Si Si Si Si O O Si O O O O Si O O O Si O O O Si Si O Si Si Si Si O O O O Si O O O Si O Si O O O O Si O O O O O O Si Si O Si O O O O O Si O O O O Si O O Hf O O O O O O O O O O O O O O Hf O Hf O Hf O O Hf O O O O O Hf Hf O Hf O O O O O Hf O Hf Hf Hf O Hf O Hf O Hf O O O O O O Hf Hf Hf O Hf O O O Hf Hf Hf O O O O Hf Hf O O Ag O O O Sr O O Sr O Sr Ag Ag Sr Ag Sr Sr O Ag O Ag", "tags": "111001101011111101001001001001000101011101111011100000110100111010100101112111121122211222112212121121212222222112221212121211122212112121121112111111111111111111111", "positions_angstrom": [[1.476, 2.73, 9.722], [1.873, 4.078, 14.241], [1.366, 4.67, 11.48], [1.158, 9.436, 7.418], [10.282, 9.322, 8.224], [7.532, 4.764, 11.634], [2.89, 2.334, 11.95], [3.871, 9.848, 6.732], [2.576, 4.168, 15.814], [7.702, 5.45, 6.684], [3.768, 0.171, 9.631], [4.342, 6.984, 10.962], [1.126, 0.945, 14.204], [9.567, 6.577, 12.877], [3.596, 8.616, 12.932], [9.058, 0.689, 13.431], [6.388, 6.367, 6.485], [0.463, 9.569, 12.459], [8.786, 3.986, 9.077], [4.925, 8.612, 6.562], [10.217, 4.624, 9.406], [4.45, 1.598, 9.054], [5.206, 7.167, 7.245], [9.799, 7.475, 11.507], [5.641, 7.363, 8.81], [8.546, 9.056, 5.644], [5.006, 8.725, 13.838], [4.771, 2.083, 7.541], [7.656, 3.997, 5.95], [1.224, 4.31, 9.916], [1.164, 9.407, 5.806], [3.706, 4.853, 8.141], [9.131, 0.048, 6.047], [4.836, 4.914, 9.356], [3.899, 6.18, 7.205], [7.929, 3.661, 10.417], [9.299, 10.493, 7.677], [0.124, 0.563, 13.057], [6.254, 1.182, 12.0], [6.131, 9.109, 12.686], [9.624, 7.906, 7.764], [0.461, 8.579, 11.216], [3.0, 6.05, 12.875], [6.202, 10.19, 11.448], [4.776, 9.971, 10.62], [0.422, 7.996, 5.398], [2.327, 0.39, 10.309], [6.809, 5.989, 10.774], [5.418, 6.323, 10.032], [3.931, 3.467, 7.309], [6.352, 2.299, 7.408], [4.395, 0.877, 6.498], [0.125, 0.099, 5.341], [2.744, 9.601, 5.548], [4.694, 10.035, 14.787], [1.766, 1.757, 10.997], [9.46, 7.758, 6.128], [0.499, 6.146, 13.477], [7.792, 2.586, 6.755], [8.871, 6.288, 5.908], [6.529, 4.162, 12.668], [0.034, 9.289, 9.804], [8.92, 5.22, 12.257], [8.246, 1.367, 5.765], [3.178, 7.389, 12.0], [8.867, 2.793, 7.966], [0.321, 1.512, 11.696], [2.251, 5.004, 8.839], [7.91, 5.144, 8.289], [1.689, 5.125, 13.056], [3.472, 9.816, 8.32], [1.881, 7.807, 11.102], [1.972, 2.578, 18.81], [5.975, 7.881, 18.364], [1.488, 9.51, 24.095], [8.575, 0.729, 18.331], [2.127, 5.603, 16.492], [8.43, 2.458, 20.355], [5.706, 6.06, 20.085], [6.731, 6.012, 24.098], [3.174, 9.514, 20.332], [3.307, 4.27, 18.551], [1.803, 7.759, 22.278], [9.546, 9.515, 24.046], [9.543, 6.019, 24.053], [0.743, 4.235, 18.478], [1.026, 9.418, 16.647], [5.584, 0.762, 23.667], [4.333, 4.269, 22.085], [8.175, 6.015, 22.576], [5.739, 9.53, 20.283], [4.57, 7.798, 19.958], [4.333, 0.762, 22.08], [7.059, 4.264, 22.282], [7.242, 5.982, 18.608], [7.058, 0.763, 22.282], [3.195, 6.062, 20.417], [4.289, 6.022, 24.043], [8.46, 6.041, 20.372], [0.487, 5.96, 20.287], [5.587, 4.263, 23.67], [4.582, 0.737, 19.937], [7.057, 7.764, 22.285], [4.689, 4.274, 19.97], [1.806, 0.762, 22.278], [9.585, 0.763, 22.092], [9.545, 2.513, 24.047], [6.732, 9.514, 24.098], [1.804, 4.266, 22.272], [2.921, 9.511, 22.562], [4.29, 9.514, 24.035], [9.839, 0.794, 19.975], [1.815, 9.441, 18.609], [0.341, 0.761, 23.673], [9.584, 4.266, 22.093], [5.583, 7.763, 23.671], [0.435, 9.477, 20.072], [0.341, 4.262, 23.674], [8.566, 7.9, 18.423], [0.338, 7.76, 23.676], [3.24, 7.735, 18.37], [1.487, 6.008, 24.096], [8.434, 9.556, 20.448], [1.488, 2.515, 24.089], [6.0, 4.289, 18.322], [3.232, 2.466, 20.423], [7.218, 2.545, 18.571], [2.924, 6.013, 22.565], [8.173, 9.514, 22.574], [4.29, 2.514, 24.034], [9.838, 4.235, 19.991], [6.732, 2.513, 24.094], [6.002, 0.66, 18.305], [3.296, 0.789, 18.347], [8.175, 2.513, 22.573], [9.853, 7.698, 20.0], [2.922, 2.515, 22.56], [5.745, 2.478, 20.035], [0.486, 2.519, 20.282], [9.586, 7.76, 22.092], [0.722, 7.564, 18.425], [1.923, 5.913, 18.792], [7.18, 9.519, 18.862], [4.333, 7.762, 22.082], [2.102, 2.78, 16.575], [3.352, 0.859, 13.524], [4.192, 4.123, 15.578], [5.351, 7.376, 14.553], [0.811, 0.862, 18.492], [4.605, 1.611, 16.411], [6.941, 2.532, 16.394], [8.525, 4.22, 18.448], [4.564, 6.624, 16.637], [8.727, 7.218, 14.034], [-0.584, 7.241, 16.395], [7.81, 1.531, 14.885], [2.749, 9.52, 15.594], [5.013, 2.968, 11.331], [8.15, 9.258, 13.954], [0.059, 1.17, 16.329], [6.53, 4.615, 15.135], [7.428, 9.877, 10.471], [8.04, 7.924, 9.82], [7.357, 6.154, 16.65], [8.548, 1.272, 10.984]]}, "run_times": ["melt and quench of 2 cells with the learned potential PET-MAD, 64 runs (165 atoms): 2,866 to 7,043 s each on 4 vCPUs (AMD EPYC, Intel Xeon).", "r²SCAN relaxation, 124 runs (165 atoms): 115 to 1,288 s each on 16 vCPUs (AMD EPYC, Intel Xeon).", "HSE06 single point, 4 runs (165 atoms): 513 to 999 s each on 16 vCPUs (AMD EPYC, Intel Xeon)."]}